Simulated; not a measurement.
{"formula": "Mn5SiB2", "space_group": "I4/mcm", "property": "dilute substitutional solute", "of": {"solute": "Sn"}, "method": {"name": "r²SCAN supercell, relaxed in a fixed cell and corrected for its strain", "program": "dft", "known_error": "In pure non-magnetic metals, plain r²SCAN missed 22 measured heats of solution by 0.13 eV on average and up to 0.5, 32 changes of volume by 0.6 Å³ and up to 3.8, with transition metals' the worst, and 18 bindings with a vacancy by 0.07 eV and up to 0.2, and all three heats at saturation were 0.3 to 0.7 eV too high; no compound was checked; no magnet was checked in this functional."}, "notes": ["One atom of Sn took the place of one of Si or Mn or B in a ferromagnetic supercell of 80 atoms that repeats every 10.2 Å, and the atoms were relaxed in the fixed cell. Each of four unlike sites was calculated.", "An element's sites are numbered in the order in which the structure lists them.", "The remaining notes are on the crystal's structure and ground state.", "r²SCAN can give a metal moments that are too large, or that the real one lacks, and can choose the wrong order."], "structure": {"cell": {"a": 5.585, "c": 10.398}, "sites": [["Mn", "4c", 0, 0, 0], ["Mn", "16l", 0.1698, 0.6698, 0.1363], ["Si", "4a", 0, 0, 0.25], ["B", "8h", 0.3816, 0.8816, 0]], "relaxed_in": "r²SCAN", "starting_structure": "a calculated one from the Materials Project"}, "values": {"replaces": "Si", "heat_of_solution_from_its_element_eV": 1.74, "chemical_potential_of_the_replaced_atom_for_that_heat_from_its_element_eV": -1.13, "heat_of_solution_at_saturation_eV": 1.97, "change_of_volume_Å3_per_solute_atom": 12.7, "solute_moment_μB": -0.1}, "ground_state": {"method": "r²SCAN", "program": "dft", "energy_above_hull_meV_per_atom": 28, "magnetic_order": "ferromagnetic"}, "notes_on_the_results": {"notes": ["Its heat of solution on Si is 1.74 eV, counted from grey Sn (space group Fd-3m). By these energies the host lies above a mixture of other phases, and so can't grow in equilibrium. The conditions that those would set stand in for its growth, and of them the one that favours the solute most is taken, with a chemical potential, counted from the element at 0 K, of −1.13 eV for Si, in equilibrium with elemental Mn and solid Mn₃Si from our own calculations. The heat would be 3.56 eV on Mn2, 3.64 eV on Mn1 and 4.32 eV on B, in the growth that favours each. So those differences needn't be site preferences. The Sn prefers the site of Si to that of Mn2 by 1.91 eV where the host is grown poorest in Si or B, and the site of Si to that of Mn2 by 1.53 eV where it is poorest in Mn. At saturation the heat on Si is 1.97 eV, with chemical potentials, counted from the elements at 0 K, of −0.22 eV for Sn and −1.13 eV for Si, in equilibrium with solid Mn₃Si from our own calculations and solid Mn₃Sn (structure by analogy). That heat depends on how stable solid Mn₃Si and solid Mn₃Sn really are, for which only a predicted structure was used. The higher the heat at saturation, the less dissolves. The host lies 28 meV per atom above its competing phases of other formulas, and is taken as level with them for the chemical potentials, which is a convention: setting them by the host and some of those phases could move a heat by many times that much. r²SCAN puts grey tin about 0.1 eV too low beside the metal, which raises a heat that is counted from it.", "With the Sn on Si, relaxing moves the nearest atoms: 10 Mn by 0.10 Å outwards on average. The Sn stays on the site, and as nearest neighbours has 10 Mn at 2.51 to 2.65 Å. By the cell's stress and the host's bulk modulus, each atom of Sn would swell the crystal by 12.7 Å³, or 125% of a mean atom's volume. For the fixed cell's strain, 0.07 eV has been taken off its energy there. For a large misfit, larger cells changed the heats by up to 0.2 eV in our three tests, and may change them by more. The Sn has a moment of 0.10 μB, against the host's. It changes the crystal's net moment by +0.39 μB.", "On Mn2 the Sn would change the volume by +9.6 Å³, has next to no moment, and has 3 B at 2.38 to 2.52 Å, 2 Si at 2.53 Å and 6 Mn at 2.61 to 2.83 Å. On B it would change the volume by +24.1 Å³, has next to no moment, and has 1 B at 2.27 Å and 8 Mn at 2.35 to 2.46 Å.", "With the Sn on Mn1, a check fails. It changes the moments of atoms over 5.2 Å away by up to 0.5 μB, so the supercell has left the crystal's magnetic state. That bears only on a much dearer site's figure.", "No site between the atoms was calculated. Each cell was relaxed again after the Sn had been pushed 0.3 Å off its place, so that no symmetry could hold it. That gained no more than 0.02 eV. A lower form may still have been missed. Zero-point motion and the entropy of vibrations are left out."]}, "run_times": {"this_property": ["Choice of a supercell: 2 s on 16 vCPUs (AMD EPYC).", "r²SCAN single point (16 atoms, 960 k-points, spin-polarised): 2.5 min on 16 vCPUs (AMD EPYC).", "r²SCAN single point, 6 runs (spin-polarised): from 2.1 min (16 atoms, 960 k-points) to 13 min (80 atoms, 192 k-points) on 16 vCPUs (AMD EPYC), summing to 38 min.", "r²SCAN relaxation in a fixed cell, 12 runs (80 atoms, 3×3×3 k-mesh, spin-polarised): from 74 s to 6.3 min (both of those: 5 steps) on 16 vCPUs (AMD EPYC), summing to 48 min.", "Together these used 23 vCPU-hours.", "Its runs, timed or not, include those on the perfect crystal, but not any shared ones behind its elements' energies and its competing phases."]}}